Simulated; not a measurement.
{"formula": "SmRhZn", "space_group": "Pnma", "property": "relaxed structure and formation energy", "method": {"name": "r²SCAN", "program": "our DFT code", "known_error": "On compounds of trivalent lanthanides with 4f in the core in our tests, it missed measured volumes by 1.5% and five formation enthalpies by 0.1 eV per atom on average."}, "notes": ["A learned potential took the relaxation's first steps, and DFT finished it. No distortion of lower symmetry was looked for, except any that an order of spins or orbitals brings, so the crystal may be unstable against one.", "The hull is built from a list of measured and predicted phases of these elements, in the same method. Most of those were relaxed by a learned potential and then loosely by DFT, which in a few left the potential's cell as it was.", "The states at the Fermi level are averaged over about 0.1 eV.", "The relaxed crystal is itself among the listed phases, one from the Materials Project.", "Sm is calculated as trivalent, with its 4f electrons held in the core, so their moment and levels are left out. Its PAW file is pslibrary's, regenerated with an added f projector that was set by agreement with VASP.", "Holding 4f in the core leaves false steps in formation energy from one lanthanide to the next. The energy above the hull mostly cancels these steps. A frozen 4f shell overstates the lanthanides' contraction. In our r²SCAN tests against measured cells, insulators' volumes were typically 2% too large with Pr or Nd and 1 to 2% too small with Dy to Tm, against 0.5% too large with Y, La or Lu."], "structure": {"cell": {"a": 7.006, "b": 4.076, "c": 8.108}, "sites": [["Sm", "4c", 0.0375, 0.25, 0.1869], ["Rh", "4c", 0.2596, 0.25, 0.8803], ["Zn", "4c", 0.1377, 0.25, 0.5637]], "relaxed_in": "r²SCAN", "before_relaxation": {"source": "a calculated one from the Materials Project", "space_group": "Pnma", "cell": {"a": 7.017, "b": 4.056, "c": 8.155}, "sites": [["Sm", "4c", 0.0385, 0.25, 0.1859], ["Rh", "4c", 0.2583, 0.25, 0.8785], ["Zn", "4c", 0.1356, 0.25, 0.5625]]}}, "values": {"formation_energy_eV_per_atom": -0.731, "energy_above_hull_meV_per_atom": 0, "band_gap_eV": 0.0, "states_at_fermi_level_per_eV_per_atom": 0.46, "unenhanced_sommerfeld_coefficient_mJ_per_K2_per_mol_of_atoms": 1.09, "density_g_per_cm3": 9.14, "volume_Å3_per_atom": 19.29, "magnetic_order_without_4f_moments": "none", "dimensions_of_bonding": 3, "is_polar": false, "nearest_neighbours_Å": {"Rh–Zn": 2.62, "Sm–Rh": 2.93}, "neighbours": {"Sm": "5 Rh (1 at 2.93, 2 at 2.94 and 2 at 2.96 Å), 6 Zn at 3.12 to 3.46 Å and 4 Sm (2 at 3.65 and 2 at 3.69 Å)", "Rh": "4 Zn (2 at 2.62, 1 at 2.69 and 1 at 2.70 Å) and 5 Sm (1 at 2.93, 2 at 2.94 and 2 at 2.96 Å)", "Zn": "4 Rh (2 at 2.62, 1 at 2.69 and 1 at 2.70 Å), 2 Zn at 2.99 Å and 6 Sm at 3.12 to 3.46 Å [distorted cuboctahedron]"}, "lowest_mixture_of_other_formulas": [{"formula": "Sm2Rh2Zn3", "space_group": "C2/m", "share_of_atoms": 0.583, "formation_energy_eV_per_atom": -0.654, "structure_is_from": "Alexandria"}, {"formula": "Sm2Rh2Zn", "space_group": "Immm", "share_of_atoms": 0.417, "formation_energy_eV_per_atom": -0.773, "structure_is_from": "Alexandria"}], "energy_above_that_mixture_meV_per_atom": -27}, "notes_on_the_results": {"notes": ["The formation energy is relative to rhombohedral Sm, fcc Rh and hcp Zn.", "No lower state came from starting with parallel or opposed spins."]}, "run_times": {"relaxation_and_ground_state": ["Our DFT code, r²SCAN single point, 8 runs (12 atoms): from 20 s (144 k-points, light settings) to 2.8 min (144 k-points, spin-polarised, light settings) on 4 vCPUs (Intel Xeon), summing to 11 min.", "Our DFT code, r²SCAN single point, 3 runs (spin-polarised, light settings): from 39 s to 56 s (both of those: 24 atoms, 72 k-points) on 16 vCPUs (AMD EPYC), summing to 2.3 min.", "Our DFT code, r²SCAN relaxation (12 atoms, 168 k-points, 5 steps): 32 s on 16 vCPUs (Intel Xeon).", "Our DFT code, r²SCAN single point with band energies (12 atoms, 200 k-points, bands at 184 k-points): 23 s on 16 vCPUs (AMD EPYC).", "Together these used 94 vCPU-minutes."]}}